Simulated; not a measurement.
{"formula": "LiAgSe", "space_group": "Pmn2_1", "property": "band gap", "method": {"name": "HSE06, without phonons or spin–orbit coupling, but for the values that name the coupling", "program": "dft", "known_error": "In our tests on 80 compounds of Cu or Ag, HSE06 missed the measured gap by 0.35 eV on average, and was usually too narrow."}, "values": {"band_gap_eV": 1.52, "gap_type": "direct", "valence_top_at": "Γ", "conduction_bottom_at": "Γ", "least_direct_gap_eV": 1.52, "band_gap_with_spin_orbit_eV": 1.51}, "structure": {"cell": {"a": 4.246, "b": 6.325, "c": 4.491}, "sites": [["Li", "2a", 0, 0.0234, 0], ["Ag", "2a", 0, 0.5473, 0.1559], ["Se", "2a", 0, 0.2141, 0.4989]], "relaxed_in": "r²SCAN", "starting_structure": "a calculated one from the Open Quantum Materials Database"}, "ground_state": {"method": "r²SCAN", "program": "dft", "energy_above_hull_meV_per_atom": 21, "band_gap_eV": 1.04, "magnetic_order": "none"}, "notes_on_the_results": {"notes": ["The gap with spin–orbit coupling is HSE06's, less the 0.01 eV that the coupling takes from the gap in r²SCAN on this structure.", "The remaining notes are on the crystal's structure and ground state.", "The crystal's relaxation began in space group P2_1 with 6 atoms in the primitive cell, and ended within 0.03 Å of the higher symmetry of space group Pmn2_1."]}, "run_times": {"this_property": ["HSE06 single point (6 atoms, 126 k-points): 9 s on 16 vCPUs (AMD EPYC).", "r²SCAN+SOC single point with band energies (6 atoms, 72 k-points, with a search for the band edges over many further k-points): 14 s on 16 vCPUs (Intel Xeon).", "Together these used 6.1 vCPU-minutes.", "Of these, the runs added for a study of the band edges with spin–orbit coupling (methods run: r²SCAN+SOC) used 3.7 vCPU-minutes.", "A calculation may also rest on runs that weren't added for it."]}}